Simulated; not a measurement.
{"formula": "RbTl2SbO4", "space_group": "Cm", "property": "refractive index and optical absorption", "method": {"name": "r²SCAN by independent particles, moved to HSE06's gap, without excitons, local fields, phonons or spin–orbit coupling", "program": "dft", "known_error": "In our tests on 54 crystals with direct gaps over 1.2 eV, it missed the refractive index measured below the gap by 3% on average, while Abbe numbers were about a quarter too high, and absorption near the edge was often only half the measured."}, "notes": ["If p, d or f levels of Tl and Sb form a band edge, spin–orbit coupling mixes them, which can brighten a weak or forbidden transition, though not one that parity forbids, and can shrink the spread between polarisations.", "The onsets share the error of HSE06's gap. In our tests on 31 oxides and halides of Zn, Cd, Ga, In, Ge, Sn or Sb, HSE06's gap was nearly always narrower than the measured one, by 0.55 eV on average.", "Coordinates of k are in the reciprocal axes of the conventional cell.", "The remaining notes are on the crystal's structure and ground state.", "The gap in r²SCAN is typically 20 to 30% too narrow, by our tests."], "caution": "Some of these results are doubtful; see the notes after them.", "structure": {"cell": {"a": 10.893, "b": 6.105, "c": 6.945, "beta": 128.65}, "sites": [["Rb", "2a", 0, 0, 0], ["Tl", "2a", 0.2152, 0, 0.7375], ["Tl", "2a", 0.4987, 0, 0.4152], ["Sb", "2a", 0.758, 0, 0.2082], ["O", "2a", 0.5569, 0, 0.1229], ["O", "2a", 0.9199, 0, 0.5492], ["O", "4b", 0.2848, 0.2465, 0.0798]], "relaxed_in": "r²SCAN", "starting_structure": "a calculated one from the Alexandria database"}, "values": {"refractive_index_at_long_wavelengths": 2.0, "electronic_permittivity": 3.99, "refractive_index_at_589_nm": 2.09, "refractive_index_at_589_nm_by_polarisation": {"at 21° from a": 2.04, "at 60° from c": 2.11, "along b": 2.12}, "birefringence_at_long_wavelengths": 0.06, "birefringence_at_589_nm": 0.08, "abbe_number": 13, "onset_of_direct_absorption_at_1_per_μm_eV": 3.59, "onset_above_band_gap_eV": 0.27, "onset_of_direct_absorption_at_10_per_μm_eV": 3.79, "direct_absorption_at_589_nm_per_μm": 0, "efficiency_of_an_ideal_solar_cell_0.5_μm_thick_by_direct_absorption_percent": 1.2}, "ground_state": {"method": "r²SCAN", "program": "dft", "energy_above_hull_meV_per_atom": 73, "magnetic_order": "none"}, "notes_on_the_results": {"notes": ["Every transition is moved up by 0.63 eV, which makes the least direct gap 3.32 eV, as in HSE06. That is also its band gap.", "The transition across r²SCAN's least direct gap, at the zone-boundary point k = (1, 0, −0.5), is weak: its Kane energy 2|p|²/m is 0.30 eV, as a mean over polarisations. The first transition at that point whose mean Kane energy is 1 eV or more lies 0.75 eV higher.", "Some polarisation reaches 1 per μm at 3.37 eV, and at 3.67 eV all of them do, a spread of 0.30 eV. The first polarisation lies at 25° from a and the last nearly perpendicular to the ab plane, 70° apart.", "Up to 10 eV, the mean ε₂, smoothed by 0.1 eV, has 5 peaks, of which the lowest in energy and the most prominent are 4.2 at 4.3 eV, 4.9 at 5.0 eV, 3.6 at 6.4 eV and 3.1 at 7.6 eV.", "Spin–orbit coupling, which is left out, narrows the least direct gap by 0.06 eV, and may move the onsets by as much.", "The remaining notes are on the crystal's structure and ground state.", "The crystal's relaxation began in space group P1 with 8 atoms in the primitive cell, and ended within 0.03 Å of the higher symmetry of space group Cm."]}, "run_times": {"this_property": ["HSE06 single point with band energies (8 atoms, 4×4×4 k-mesh, bands at 1 k-point): 22 s on 16 vCPUs (Intel Xeon).", "r²SCAN single point with independent-particle optics (8 atoms, 5×5×5 k-mesh, 72 bands, k·p interpolation between the k-points): 96 s on 4 vCPUs (Intel Xeon).", "r²SCAN single point with independent-particle optics (8 atoms, 5×5×5 k-mesh, 1 k-point for the optics, 16 empty bands): 29 s on 4 vCPUs (Intel Xeon).", "Together these used 14 vCPU-minutes."]}}